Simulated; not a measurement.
{"formula": "Sc2AuGe", "space_group": "P2_1/m", "property": "electric field gradients and quadrupole couplings", "method": {"name": "r²SCAN", "program": "dft", "known_error": "These runs use's own PAW data, which differ from the ground state's."}, "notes": ["The gradients are for atoms at rest. Vzz is the tensor's principal value of largest size. A coupling is the size of eQVzz/h, for the isotope's tabulated quadrupole moment Q (Stone, IAEA, INDC(NDS)-0833, 2021). A site's number counts its element's sites in the structure's order.", "Spin–orbit coupling is left out, which can move the gradients at and beside Au. In our tests it moved some heavy elements' by next to nothing, and Bi's in Bi₂Se₃ by over half."], "caution": "Some of these results are doubtful; see the notes after them.", "structure": {"cell": {"a": 5.508, "b": 4.11, "c": 7.502, "beta": 110.06}, "sites": [["Sc", "2e", 0.2161, 0.25, 0.4269], ["Sc", "2e", 0.2178, 0.25, 0.9303], ["Au", "2e", 0.6752, 0.25, 0.7938], ["Ge", "2e", 0.6739, 0.25, 0.2937]], "relaxed_in": "r²SCAN", "starting_structure": "a calculated one from the Alexandria database"}, "values": {"sites": {"Sc1": {"Vzz_1e21_V_per_m2": -0.66, "asymmetry": 0.05, "isotope": "45Sc", "quadrupole_coupling_size_MHz": 3.49, "highest_NQR_line_MHz": 0.748}, "Sc2": {"Vzz_1e21_V_per_m2": -0.95, "asymmetry": 0.4, "isotope": "45Sc", "quadrupole_coupling_size_MHz": 5.05, "highest_NQR_line_MHz": 1.06}, "Au": {"Vzz_1e21_V_per_m2": -14.0, "asymmetry": 0.97, "Vzz_axis": "towards a neighbouring Sc", "isotope": "197Au", "quadrupole_coupling_size_MHz": 185, "highest_NQR_line_MHz": 106}, "Ge": {"Vzz_1e21_V_per_m2": 0.46, "asymmetry": 0.81, "isotope": "73Ge", "quadrupole_coupling_size_MHz": 2.17, "highest_NQR_line_MHz": 0.342}}}, "ground_state": {"method": "r²SCAN", "program": "dft", "energy_above_hull_meV_per_atom": 41, "magnetic_order": "none"}, "notes_on_the_results": {"notes": ["By Löwdin's projections in the DFT code, Au's d orbitals hold 9.54 electrons, and dxy + dx²−y² − (dxz + dyz)/2 − dz² is +0.02, with z along the axis of Vzz. These counts move charge from anions to cations, so they compare only between sites with like neighbours, and to about 0.03 electron. A positive imbalance makes Vzz more positive, but uneven p orbitals, which aren't counted, often outweigh it.", "The gradient at Au is less sure than the known error says. Those of linear gold(I) were 11 to 38% too small, and those of square-planar gold(III) up to 1.9 mm/s off, most of all where the measured one is near zero.", "At Sc1, Sc2 and Ge, a coarser mesh of k-points may change the gradient by up to a quarter, or by 0.04 × 10²¹ V/m² where it is small.", "Where the asymmetry is near 1, Vzz's sign and axis say little."]}, "run_times": {"this_property": ["r²SCAN single point with electric field gradients (8 atoms, 2,464 k-points): 29 s on 16 vCPUs (Intel Xeon).", "r²SCAN single point with electric field gradients on a coarser k-mesh as a check (8 atoms, 1,170 k-points): 2.5 min on 4 vCPUs (Intel Xeon).", "r²SCAN single point (8 atoms, 560 k-points): 13 s on 16 vCPUs (AMD EPYC).", "Together these used 21 vCPU-minutes."]}}